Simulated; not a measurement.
{"formula": "K2UTiSe4", "space_group": "P2/m", "property": "refractive index and optical absorption", "method": {"name": "r²SCAN+rVV10 by independent particles, moved to HSE06's gap, without excitons, local fields, phonons or spin–orbit coupling", "program": "dft", "known_error": "In our test on PbTe, whose gap spin–orbit coupling nearly closes, this method falsely made it a solar cell of 28% efficiency."}, "notes": ["Spin–orbit coupling, which is left out, splits a partly filled f shell, and may change the gap and this spectrum markedly.", "HSE06 can hold up moments and open a false gap in a compound that is really a metal, as many with one d electron or a mixed valence are.", "The onsets share the error of HSE06's gap. We have no test on such magnets, and in our tests on four magnetic dioxides of actinides HSE06 missed the measured gap by 0.3 eV on average.", "Coordinates of k are in the reciprocal axes of the conventional cell.", "The remaining notes are on the crystal's structure and ground state.", "A partly filled 5f shell has several states in r²SCAN, and a calculation can end in one that is up to 0.1 eV per atom above the lowest, with another gap and another ranking of the magnetic orders.", "The ground state's moments on uranium are the spins alone, without the orbital moments that spin–orbit coupling brings. The real moments on uranium, and their order, may be quite different, or they may vanish.", "r²SCAN puts the filled 5f levels of uranium too high and the empty ones too low, so the real gap may be much wider than r²SCAN's.", "The ground state's two gaps alone don't show whether spin–orbit coupling has inverted the bands.", "With spin–orbit coupling a gap in r²SCAN+rVV10 is usually too narrow, unless the bands are inverted, so it needn't be nearer the real one than the gap without.", "r²SCAN+rVV10 can choose the wrong magnetic order, or give one to a crystal that really has none."], "caution": "Some of these results are doubtful; see the notes after them.", "values": {"refractive_index_at_long_wavelengths": 2.82, "electronic_permittivity": 8.11, "refractive_index_at_589_nm": 1.77, "refractive_index_at_589_nm_by_polarisation": {"at 4° from a": 0.99, "along b": 1.87, "nearly perpendicular to the ab plane": 2.45}, "birefringence_at_long_wavelengths": 0.891, "birefringence_at_589_nm": 1.458, "abbe_number": null, "onset_of_direct_absorption_at_1_per_μm_eV": 1.19, "onset_above_band_gap_eV": 0.04, "onset_of_direct_absorption_at_10_per_μm_eV": 1.54, "direct_absorption_at_589_nm_per_μm": 26, "efficiency_of_an_ideal_solar_cell_0.5_μm_thick_by_direct_absorption_percent": 31.3}, "structure": {"cell": {"a": 6.928, "b": 4.109, "c": 7.945, "beta": 107.5}, "sites": [["K", "1a", 0, 0, 0], ["K", "1e", 0.5, 0.5, 0], ["U", "1f", 0, 0.5, 0.5], ["Ti", "1g", 0.5, 0, 0.5], ["Se", "2m", 0.2498, 0, 0.7096], ["Se", "2n", 0.2823, 0.5, 0.3043]], "relaxed_in": "r²SCAN+rVV10", "starting_structure": "a calculated one from the Alexandria database"}, "ground_state": {"method": "r²SCAN+rVV10", "program": "dft", "energy_above_hull_meV_per_atom": 14, "magnetic_order": "ferromagnetic", "kind_of_order_is_decided_in_this_method": false}, "notes_on_the_results": {"notes": ["Spin–orbit coupling takes much of r²SCAN+rVV10's gap, so this spectrum, which lacks it, may be far from the real one.", "Every transition is moved up by 0.95 eV, which makes the least direct gap 1.19 eV, as in HSE06. The band gap in HSE06 is 1.15 eV, and without phonons nothing is absorbed between the two.", "The transition across r²SCAN+rVV10's least direct gap, at a point near k = (0.29, 0, −0.29), is weak: its Kane energy 2|p|²/m is 0.08 eV, as a mean over polarisations. The first transition at that point whose mean Kane energy is 1 eV or more lies 2.61 eV higher.", "Some polarisation reaches 1 per μm at 1.19 eV, and at 1.58 eV all of them do, a spread of 0.39 eV. The first polarisation lies along b and the last nearly perpendicular to the ab plane, 90° apart.", "Up to 8 eV, the mean ε₂, smoothed by 0.1 eV, has peaks of 15 at 1.7 eV and 6.2 at 5.8 eV.", "Light of 589 nm lies above the direct gap, so the index there is the real part of a complex one, which we haven't tested and which can change fast with the wavelength. The mean index doesn't rise from 656 nm to 486, where it is 1.93 and 1.70, so it has no Abbe number.", "The mean indices, the absorption, its onsets and the efficiency are from n and k averaged over the three principal polarisations, whose permittivities are the eigenvalues of the complex tensor. The electronic permittivity is the mean of those eigenvalues in the static limit, and so needn't be the mean index squared. At 589 nm the three polarisations have indices of 0.99, 1.87 and 2.45, and coefficients 4πk/λ of 40, 36 and 2.3 per μm. The onsets that are given for single polarisations are for linear ones, which needn't be these. Where the polarisations differ much, a real film or powder can be far from their mean, depending on its grains' size and orientation. Strong transitions at lower photon energies push at least one polarisation's ε₁ near or below zero there. Local fields and those transitions' lifetimes would move and weaken that resonance, so the values at this wavelength are only rough.", "Sunlight (AM1.5G) offers 42.6 mA/cm² above the band gap of 1.15 eV, of which a film 500 nm thick on a mirror, with no reflection at its front, absorbs 39.9. With only the radiative loss of a perfect absorber with that gap, a film's efficiency would be 31.3%. That is as uncertain as the absorption near the edge.", "The shift exceeds the gap that it corrects, so the strength of the absorption near the edge is uncertain. Where that absorption is strong, the index is uncertain too, even at long wavelengths. In a magnet one shift for all transitions is crude, and those within an ion's own shell, which colour many such crystals, are missing. With uranium, spin–orbit coupling could lower the edge by anything from almost nothing to about 1.2 eV, and no value from this spectrum is corrected for that. If p, d or f levels of uranium form a band edge, spin–orbit coupling mixes them, which can brighten a weak or forbidden transition, though not one that parity forbids, and can shrink the spread between polarisations. r²SCAN+rVV10 misplaces the f levels of uranium, so the transitions from or to them are unreliable.", "The remaining notes are on the crystal's structure and ground state.", "The magnetic order is undecided, since an order that lay near or below parallel spins in rougher runs has no final run on this structure."]}, "run_times": {"this_property": ["HSE06 single point with band energies, 2 runs (8 atoms, 45 k-points, bands at 13 k-points, spin-polarised): 7.7 to 14 min each on 16 vCPUs (Intel Xeon).", "PBEsol+U single point, 2 runs (8 atoms, 12 k-points, spin-polarised): 13 s to 2.9 min each on 4 vCPUs (Intel Xeon).", "PBEsol+U search for the lowest filling of the orbitals (8 atoms, 12 k-points, spin-polarised, light settings): 2.5 min on 4 vCPUs (Intel Xeon).", "r²SCAN+rVV10 single point with independent-particle optics, 2 runs (8 atoms, 200 k-points, spin-polarised): 11 min (1 k-point for the optics, 28 empty bands) and 30 min (57 empty bands, k·p interpolation between the k-points) on 16 vCPUs (Intel Xeon).", "Together these used 17 vCPU-hours."]}}